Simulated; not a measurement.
{"formula": "VPt2", "space_group": "Immm", "property": "plasma frequency and Fermi velocity", "method": {"name": "r²SCAN", "program": "The DFT code and BoltzTraP2 26.3.1", "known_error": "In our tests on 28 metals, its plasma frequencies missed the measured ones by 13% in the median and were mostly too high, most of all in the magnets Fe and FeSn, at 1.7 and 2.6 times the measured."}, "notes": ["BoltzTraP2 interpolated the bands from 1686 irreducible k-points. The sums over the Fermi surface are at 300 K, without spin–orbit coupling, averaged over magnetic domains. The plasma frequency is Drude's, unscreened. All electrons are taken to have one mean free path λ, which isn't calculated. Correlations that make electrons heavier are left out.", "These are the figures of the magnetic order that is given, and can change much with that order."], "caution": "Some of these results are doubtful; see the notes after them.", "values": {"plasma_frequency_eV": 4.13, "rms_fermi_velocity_1e5_m_per_s": 4.28, "resistivity_times_mean_free_path_1e-16_ohm_m2": 14.7, "lowest_plasma_frequency_eV": 3.07, "highest_plasma_frequency_eV": 5.25, "resistivity_times_mean_free_path_along_best_axis_1e-16_ohm_m2": 10.4, "resistivity_times_mean_free_path_along_worst_axis_1e-16_ohm_m2": 22.2}, "structure": {"cell": {"a": 2.728, "b": 3.827, "c": 8.36}, "sites": [["V", "2a", 0, 0, 0], ["Pt", "4i", 0, 0, 0.3382]], "relaxed_in": "r²SCAN", "starting_structure": "a measured one from the Crystallography Open Database"}, "ground_state": {"method": "r²SCAN", "program": "dft", "energy_above_hull_meV_per_atom": 0, "magnetic_order": "antiferromagnetic"}, "notes_on_the_results": {"notes": ["The plasma frequency is 5.25 eV along a, 3.76 along b and 3.07 along c, with a root mean square of 4.13.", "The resistivity times λ is 10.4 × 10⁻¹⁶ Ω m² along a, 15.9 along b and 22.2 along c, with a harmonic mean of 14.7.", "These figures aren't quite converged: between the two densest k-meshes that were used, the lowest, the middle and the highest plasma frequency differ by 0.02, 0.07 and 0.32 eV, and their root mean square by 4%.", "A check of the slopes at some points suggests that the interpolation makes the plasma frequency about 3% too low.", "The remaining notes are on the crystal's structure and ground state.", "Only some starts reach its moments, and DFT often gives such a metal moments that the real one lacks, so this one's may not be real."]}, "run_times": {"this_property": ["r²SCAN single point with band energies, 6 runs (6 atoms, 972 k-points, spin-polarised): from 25 s (bands at 256 k-points) to 46 s (bands at 843 k-points) on 16 vCPUs (AMD EPYC), summing to 3.3 min.", "BoltzTraP2, band interpolation and Boltzmann transport, 3 runs (6 atoms, 10 bands): from 8 s (256 irreducible k-points) to 20 s (1,686 irreducible k-points) on 4 vCPUs (AMD EPYC), summing to 39 s.", "Together these used 55 vCPU-minutes."]}}